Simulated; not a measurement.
{"formula": "LaSeF", "space_group": "P6_3/mmc", "property": "surface energy and band edges", "of": {"face": "(0 0 0 1)", "termination": "half a plane of Se, with LaF at 2.06 Å beneath it as cut"}, "method": {"name": "r²SCAN on a slab, with HSE06 for the band edges that are marked so", "program": "dft", "known_error": "In our tests on ten faces, ionisation energies were on average 0.4 eV off in HSE06 and 0.8 in r²SCAN, and up to 1.1 and 1.7 too low (MgO), and seven faces' affinities 0.3 and 0.4 eV off on average, and up to 0.9 and 1.2; the surface energy is untested."}, "notes": ["The band edges are the crystal's own, and leave out the face's states in the gap.", "The cut leaves half of one plane on each side, and a face that ends in a whole plane can have very different values.", "The cut breaks 19.4 La–Se (3.19 Å) bonds per nm², for the two new faces together.", "The slab is bare and stoichiometric. A learned potential (PET-OMat) chose its cut and starting positions, from which r²SCAN relaxed it, with its middle held. A reconstruction may have been missed.", "The remaining notes are on the crystal's structure and ground state.", "The gap in r²SCAN is typically 20 to 30% too narrow, by our tests."], "caution": "The crystal's structure or ground state is in some doubt; see the notes after the results.", "structure": {"cell": {"a": 4.223, "c": 8.247}, "sites": [["La", "2c", "1/3", "2/3", 0.25], ["Se", "2a", 0, 0, 0], ["F", "2d", "1/3", "2/3", 0.75]], "relaxed_in": "r²SCAN", "starting_structure": "a calculated one from the Materials Project", "slab": {"atoms": 36, "thickness_A": 24.7, "surface_cell": {"a": 4.22, "b": 7.31, "gamma": 90.0}}}, "values": {"surface_energy_J_per_m2": 0.88, "ionisation_energy_eV": 6.86, "electron_affinity_eV": 4.72, "ionisation_energy_hse06_eV": 7.21, "electron_affinity_hse06_eV": 4.58, "gap_at_face_eV": 1.7, "filled_surface_states_above_valence_top_eV": 0.45, "tensile_surface_stress_averaged_over_directions_N_per_m": -0.4, "outer_atoms_move_out_from_slab_middle_A": {"Se": -0.25}}, "ground_state": {"method": "r²SCAN", "program": "dft", "energy_above_hull_meV_per_atom": 0, "magnetic_order": "none"}, "notes_on_the_results": {"notes": ["Another cut of this face gives 0.8 J/m².", "The remaining notes are on the crystal's structure and ground state.", "Only estimates put some other structures of this formula higher, so one may still be lower. They rest partly on a stored DFT result in the DFT code's r²SCAN+D4, shifted by a fit to the scale of the DFT code's r²SCAN, and partly on structures that a learned potential relaxed, and DFT didn't."]}, "run_times": {"this_property": ["The learned potential PET-OMat, first guess at the structure, which DFT may not use (6 atoms): 14 s on 4 vCPUs (AMD EPYC).", "The learned potential PET-OMat, screening and relaxations of candidate slabs, 3 runs (at most 128 atoms): from 29 s (1 face) to 5.5 min (13 faces) on 16 vCPUs (AMD EPYC), summing to 7.0 min.", "r²SCAN relaxation in a fixed cell, 8 runs (cell with vacuum): from 13 s (24 atoms, 12 k-points, 4 steps) to 66 s (60 atoms, 4 k-points, 7 steps) on 16 vCPUs, summing to 5.0 min.", "r²SCAN single point, 10 runs: from 6 s (6 atoms, 105 k-points) to 87 s (36 atoms, 15 k-points, cell with vacuum) on 4 vCPUs (AMD EPYC), summing to 5.4 min.", "r²SCAN single point, 5 runs (cell with vacuum): from 17 s (36 atoms, 15 k-points) to 65 s (84 atoms, 9 k-points) on 16 vCPUs (AMD EPYC), summing to 2.9 min.", "r²SCAN single point with band energies, 4 runs (cell with vacuum): from 39 s (36 atoms, 15 k-points, bands at 26 k-points) to 3.0 min (84 atoms, 9 k-points, bands at 17 k-points) on 16 vCPUs (AMD EPYC), summing to 5.9 min.", "r²SCAN single point with band energies, 2 runs (6 atoms, bands at 1 k-point): 5 s (108 k-points) and 5 s (75 k-points) on 4 vCPUs (AMD EPYC).", "HSE06 single point (6 atoms, 108 k-points): 13 s on 16 vCPUs (AMD EPYC).", "HSE06 single point, 3 runs (24 atoms, 6 k-points, cell with vacuum): 7.2 to 11 min each on 16 vCPUs, summing to 29 min.", "HSE06 single point (60 atoms, 4 k-points, cell with vacuum): 3.1 h on 32 vCPUs (AMD EPYC).", "Together these used 113 vCPU-hours.", "These runs were for 4 cuts of its faces together."]}}